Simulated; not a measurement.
{"formula": "La2Rh4PdAs3", "space_group": "P-4m2", "property": "optical response and colour of a metal", "method": {"name": "r²SCAN", "program": "dft", "known_error": "In our tests on 21 metals, its reflectance near 633 nm missed the measured one by 4 percentage points in the median, but by 19 to 28 in copper, TiN and AuAl₂, and in an earlier test by 38 in VN."}, "notes": ["The spectrum is that of independent particles, without local fields or spin–orbit coupling. The free electrons' damping isn't calculated, but taken as 0.1 eV. The transitions between bands are smeared by 0.1 eV, and their lifetimes, which would smooth peaks and dips, are left out.", "A reflectance is a flat surface's at normal incidence, and the colour is that of its mirror reflection in daylight. They and ε are means over polarisations. The film is free-standing and has that mean ε, and the sunlight is AM1.5G. The sphere is far smaller than the wavelength, and a value for a range is a mean over photon energy.", "r²SCAN misplaces the f levels of La, so the transitions from or to them are unreliable.", "The lowest plasmon is taken as the first energy at which ε₁ rises through zero with an ε₂ under 2, or under 5 if that zero is sharp. The strongest peak of energy loss can lie far higher. Over 8 eV ε₁ often grazes zero, so the plasmon can be many eV wide, and another zero could have counted. Its energy hasn't been tested against measurement."], "structure": {"cell": {"a": 4.193, "c": 10.564}, "sites": [["La", "2g", 0, 0.5, 0.2631], ["Rh", "1a", 0, 0, 0], ["Rh", "1b", 0.5, 0.5, 0], ["Rh", "2g", 0, 0.5, 0.6467], ["Pd", "1c", 0.5, 0.5, 0.5], ["As", "1d", 0, 0, 0.5], ["As", "2g", 0, 0.5, 0.8706]], "relaxed_in": "r²SCAN", "starting_structure": "a calculated one from the Alexandria database"}, "values": {"unscreened_plasma_energy_of_free_electrons_eV": 2.85, "least_unscreened_plasma_energy_over_polarisations_eV": 2.19, "polarisation_of_plasmon_and_onset": "across c", "lowest_plasmon_eV": 14.0, "interband_onset_eV": null, "reflectance_percent": {"450 nm": 45, "550 nm": 47, "633 nm": 51, "650 nm": 52}, "permittivity_at_633_nm": {"ε1": 0.65, "ε2": 18}, "interband_ε2": {"0.5 eV": 51, "0.75 eV": 36, "1 eV": 34, "1.25 eV": 26, "1.5 eV": 22, "2 eV": 17, "3 eV": 13, "5 eV": 8.3}, "colour_CIELAB": {"L*": 75, "a*": 2, "b*": 3, "C*": 4}, "sunlight_absorbed_by_an_opaque_piece_percent": 47, "daylight_through_a_10_nm_film_percent": 28, "width_of_hyperbolic_range_eV": 0.0, "absorption_of_a_small_sphere_in_water_um2_per_um3": {"400 to 700 nm": 16, "700 to 1350 nm": 5.4}, "mean_interband_ε2_from_800_to_2500_nm": 32}, "ground_state": {"method": "r²SCAN", "program": "dft", "energy_above_hull_meV_per_atom": 62, "magnetic_order": "none"}, "notes_on_the_results": {"notes": ["The free electrons' plasma energy is 2.85 eV (3.1 across c and 2.2 along c). The plasmon is given for light polarised across c, where the crystal conducts best. That polarisation's ε₁ first rises through zero at 0.78 eV, but with an ε₂ of 32 that is too damped to count as a plasmon. The lowest zero that is sharp, or has little loss, is the plasmon at 14.00 eV.", "For light polarised across c, the ε₂ of the transitions between bands is already over 1 at 0.3 eV, the lowest energy that is looked at, so no onset is given. A clear window, in which it stays under 1 just above the plasmon, is looked for only where the plasmon lies under 5 eV.", "At 633 nm, depending on the polarisation, it reflects 54% across c and 46% along c, a contrast of 8 points.", "The absorption of a small sphere of it in water has no strong, clear peak between 0.5 and 5 eV, but rises to 54 μm² per μm³ by 5 eV. The sphere's plasmon needs ε₁ near −3.5 and a small ε₂.", "From 1.22 eV to 1.89 eV, ε₁ is negative for one polarisation and positive for another, and that is the widest of several such stretches. But to count as hyperbolic it has to be larger in size than ε₂ in both, and no such range is 0.05 eV wide. Within that stretch it comes nearest at 1.64 eV, where ε is 8.5 + 21i across c and −8.1 + 21i along c."]}, "run_times": {"this_property": ["r²SCAN single point with independent-particle optics (10 atoms, 324 k-points, 162-point k-mesh for the optics, 183 bands, k·p interpolation between the k-points): 2.5 min on 4 vCPUs (AMD EPYC)."]}}